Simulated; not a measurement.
{"formula": "LiCrO2", "space_group": "Fd-3m", "property": "magnetic ground state among collinear orders", "method": {"name": "r²SCAN+U (U = 1 eV on Cr)", "program": "dft", "known_error": "On oxides and halides with a U in our tests, it told rightly whether a magnet has a net moment or is an antiferromagnet in 158 of 184, missed measured ordered moments by 0.3 μB on average, and gave an order to 10 of 11 that really have none. Its competing phases and elements may have used any of our builds. Put on one zero, their energies agreed within 0.13 meV per atom in nine of ten, but about one magnetic run in fifty ended in another state."}, "notes": ["The moments are spins alone, and a site's is that within a sphere whose radius is about 0.4 of its atom's shortest bond.", "In our tests on oxides, the gap in r²SCAN with a U missed measured ones by 0.5 eV on average, and was about as often too wide as too narrow."], "caution": "Some of these results are doubtful; see the notes after them.", "values": {"magnetic_order": "antiferromagnetic", "kind_of_order_is_decided_in_this_method": true, "net_moment_μB_per_formula_unit": 0.0, "site_moments_μB": {"Cr": [2.41, -2.41]}, "list_of_orders": [{"order": "the ground state's order (spins opposed in 2/3 of the Cr–Cr pairs at 2.92 Å and 1/3 at 5.06 Å)", "energy_meV_per_magnetic_atom": -39}, {"order": "spins opposed in 2/3 of the Cr–Cr pairs at 2.92 Å and 2/3 at 5.06 Å", "energy_meV_per_magnetic_atom": -37}, {"order": "spins opposed in half of the Cr–Cr pairs at 2.92 Å and half at 5.06 Å", "energy_meV_per_magnetic_atom": -28}, {"order": "spins opposed in 1/3 of the Cr–Cr pairs at 2.92 Å and 2/3 at 5.06 Å", "energy_meV_per_magnetic_atom": -20}, {"order": "parallel spins", "energy_meV_per_magnetic_atom": 0}]}, "structure": {"origin_choice": 2, "cell": {"a": 8.229}, "sites": [["Li", "16c", 0, 0, 0], ["Cr", "16d", 0.5, 0.5, 0.5], ["O", "32e", 0.2574, 0.2574, 0.2574]], "relaxed_in": "r²SCAN+U (U = 1 eV on Cr)", "starting_structure": "a calculated one from the Open Quantum Materials Database"}, "ground_state": {"method": "r²SCAN+U", "program": "dft", "energy_above_hull_meV_per_atom": 0}, "notes_on_the_results": {"notes": ["By their coarse meshes of k-points, the list's energies can be several meV off.", "Spins are opposed in 2/3 of the Cr–Cr pairs at 2.91 Å.", "This is the lowest state found from six collinear starts. The list's distances and energies, per Cr, are from rougher runs with fewer k-points, on the structure relaxed from parallel spins. With the two compared states relaxed and with the full k-points, this state lies 45 meV per Cr below parallel spins. The list leaves out the state without moments, which lies at +2599.", "In its magnetic order, a distortion strains the crystal by up to 0.3% and shifts atoms by up to 0.01 Å, which is averaged out in the structure that is given."]}}